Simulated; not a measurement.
{"series": "Ions by the loss of Br from BCl₃₋ₙBrₙ, in the gas", "what_changes": "the number of Cl ligands that Br replaces, n", "about": "These values are gathered from the members' own records, and the series may have further members that aren't given here. A pair of members is compared in the methods that have both. The methods disagree on it if two put it in opposite orders, each by more than any stated margin, and it's otherwise too close to tell if one is within that margin. Signs are counted likewise. A percentage is null where the mean size is within the margin. Agreement between methods doesn't show that they're right.", "quantities": [{"quantity": "the threshold at 0 K of dissociative attachment, with the electron on what is lost, in eV", "methods_and_checks": ["A threshold is the least energy that an electron has to bring for the parts at rest, with no barrier or resonance calculated, and a negative one means that the step gives out energy. Single points in PySCF, in a triple-zeta basis with diffuse functions (quadruple zeta for CCSD(T)), on ωB97X-D3(BJ) structures, with a shared spin–orbit shift and, unless the value is vertical, zero-point energy. A member may never have been made. Each ion has the lowest form that any start reached. Other isomers weren't searched for, and may lie lower. Thresholds of attachment aren't checked against measurements."], "members": [{"member": "e⁻ + BCl2Br → BCl2 + Br⁻", "ωB97M-V": 1.05, "PBE0-D3(BJ)": 0.97, "r²SCAN-D4": 0.84, "B2GP-PLYP-D3(BJ)": 0.98, "CCSD(T)": 0.97}, {"member": "e⁻ + BClBr2 → BClBr + Br⁻", "ωB97M-V": 1.03, "PBE0-D3(BJ)": 0.95, "r²SCAN-D4": 0.82, "B2GP-PLYP-D3(BJ)": 0.97, "CCSD(T)": 0.95}, {"member": "e⁻ + BBr3 → BBr2 + Br⁻", "ωB97M-V": 1.02, "PBE0-D3(BJ)": 0.93, "r²SCAN-D4": 0.8, "B2GP-PLYP-D3(BJ)": 0.96, "CCSD(T)": 0.93}], "agreement": {"margin": 0.05, "all methods": {"on_each_member's_sign": {"agree": 3, "disagree": 0}, "on_each_pair's_order": {"agree": 0, "disagree": 0, "too_close_to_tell": 3}}, "PBE0-D3(BJ) against ωB97M-V": {"on_each_member's_sign": {"agree": 3, "disagree": 0}, "on_each_pair's_order": {"agree": 0, "disagree": 0, "too_close_to_tell": 3}, "mean_difference": -0.0833, "mean_absolute_difference_as_percent_of_the_mean_size": 8.1, "mean_absolute_difference_in_changes_between_members_as_percent_of_their_mean_size": null}, "r²SCAN-D4 against ωB97M-V": {"on_each_member's_sign": {"agree": 3, "disagree": 0}, "on_each_pair's_order": {"agree": 0, "disagree": 0, "too_close_to_tell": 3}, "mean_difference": -0.213, "mean_absolute_difference_as_percent_of_the_mean_size": 20.6, "mean_absolute_difference_in_changes_between_members_as_percent_of_their_mean_size": null}, "B2GP-PLYP-D3(BJ) against ωB97M-V": {"on_each_member's_sign": {"agree": 3, "disagree": 0}, "on_each_pair's_order": {"agree": 0, "disagree": 0, "too_close_to_tell": 3}, "mean_difference": -0.0633, "mean_absolute_difference_as_percent_of_the_mean_size": 6.1, "mean_absolute_difference_in_changes_between_members_as_percent_of_their_mean_size": null}, "CCSD(T) against ωB97M-V": {"on_each_member's_sign": {"agree": 3, "disagree": 0}, "on_each_pair's_order": {"agree": 0, "disagree": 0, "too_close_to_tell": 3}, "mean_difference": -0.0833, "mean_absolute_difference_as_percent_of_the_mean_size": 8.1, "mean_absolute_difference_in_changes_between_members_as_percent_of_their_mean_size": null}}}, {"quantity": "the threshold at 0 K of dissociative ionisation, in eV", "methods_and_checks": ["A threshold is the least energy that an electron has to bring for the parts at rest, with no barrier or resonance calculated, and a negative one means that the step gives out energy. Single points in PySCF, in a triple-zeta basis with diffuse functions (quadruple zeta for CCSD(T)), on ωB97X-D3(BJ) structures, with a shared spin–orbit shift and, unless the value is vertical, zero-point energy. A member may never have been made. Each ion has the lowest form that any start reached. Other isomers weren't searched for, and may lie lower. The check that follows covers only the members that are marked as within it. On 16 measured thresholds of dissociative ionisation (of halomethanes, three hydrides and three carbonyls), ωB97M-V is off by a mean of 0.25 eV (2.1%), which passes the limit of 3% that was set beforehand, as do its trends."], "members": [{"member": "e⁻ + BCl2Br → BCl2⁺ + Br + 2 e⁻", "ωB97M-V": 11.49, "PBE0-D3(BJ)": 11.67, "r²SCAN-D4": 11.65, "B2GP-PLYP-D3(BJ)": 11.52, "CCSD(T)": 11.58}, {"member": "e⁻ + BClBr2 → BClBr⁺ + Br + 2 e⁻", "ωB97M-V": 11.36, "PBE0-D3(BJ)": 11.53, "r²SCAN-D4": 11.5, "B2GP-PLYP-D3(BJ)": 11.38, "CCSD(T)": 11.43}, {"member": "e⁻ + BBr3 → BBr2⁺ + Br + 2 e⁻", "ωB97M-V": 11.26, "PBE0-D3(BJ)": 11.41, "r²SCAN-D4": 11.37, "B2GP-PLYP-D3(BJ)": 11.26, "CCSD(T)": 11.31}], "agreement": {"margin": 0.05, "all methods": {"on_each_member's_sign": {"agree": 3, "disagree": 0}, "on_each_pair's_order": {"agree": 3, "disagree": 0}}, "PBE0-D3(BJ) against ωB97M-V": {"on_each_member's_sign": {"agree": 3, "disagree": 0}, "on_each_pair's_order": {"agree": 3, "disagree": 0}, "mean_difference": 0.167, "mean_absolute_difference_as_percent_of_the_mean_size": 1.5, "mean_absolute_difference_in_changes_between_members_as_percent_of_their_mean_size": 13.0}, "r²SCAN-D4 against ωB97M-V": {"on_each_member's_sign": {"agree": 3, "disagree": 0}, "on_each_pair's_order": {"agree": 3, "disagree": 0}, "mean_difference": 0.137, "mean_absolute_difference_as_percent_of_the_mean_size": 1.2, "mean_absolute_difference_in_changes_between_members_as_percent_of_their_mean_size": 21.7}, "B2GP-PLYP-D3(BJ) against ωB97M-V": {"on_each_member's_sign": {"agree": 3, "disagree": 0}, "on_each_pair's_order": {"agree": 3, "disagree": 0}, "mean_difference": 0.0167, "mean_absolute_difference_as_percent_of_the_mean_size": 0.1, "mean_absolute_difference_in_changes_between_members_as_percent_of_their_mean_size": 13.0}, "CCSD(T) against ωB97M-V": {"on_each_member's_sign": {"agree": 3, "disagree": 0}, "on_each_pair's_order": {"agree": 3, "disagree": 0}, "mean_difference": 0.07, "mean_absolute_difference_as_percent_of_the_mean_size": 0.6, "mean_absolute_difference_in_changes_between_members_as_percent_of_their_mean_size": 17.4}}}, {"quantity": "the threshold at 0 K of dissociative attachment, with the electron on what remains, in eV", "methods_and_checks": ["A threshold is the least energy that an electron has to bring for the parts at rest, with no barrier or resonance calculated, and a negative one means that the step gives out energy. Single points in PySCF, in a triple-zeta basis with diffuse functions (quadruple zeta for CCSD(T)), on ωB97X-D3(BJ) structures, with a shared spin–orbit shift and, unless the value is vertical, zero-point energy. A member may never have been made. Each ion has the lowest form that any start reached. Other isomers weren't searched for, and may lie lower. Thresholds of attachment aren't checked against measurements."], "members": [{"member": "e⁻ + BCl2Br → BCl2⁻ + Br", "ωB97M-V": 2.85, "PBE0-D3(BJ)": 3.07, "r²SCAN-D4": 3.08, "B2GP-PLYP-D3(BJ)": 2.99, "CCSD(T)": 2.8}, {"member": "e⁻ + BClBr2 → BClBr⁻ + Br", "ωB97M-V": 2.69, "PBE0-D3(BJ)": 2.89, "r²SCAN-D4": 2.89, "B2GP-PLYP-D3(BJ)": 2.83, "CCSD(T)": 2.62}, {"member": "e⁻ + BBr3 → BBr2⁻ + Br", "ωB97M-V": 2.56, "PBE0-D3(BJ)": 2.75, "r²SCAN-D4": 2.74, "B2GP-PLYP-D3(BJ)": 2.7, "CCSD(T)": 2.47}], "agreement": {"margin": 0.05, "all methods": {"on_each_member's_sign": {"agree": 3, "disagree": 0}, "on_each_pair's_order": {"agree": 3, "disagree": 0}}, "PBE0-D3(BJ) against ωB97M-V": {"on_each_member's_sign": {"agree": 3, "disagree": 0}, "on_each_pair's_order": {"agree": 3, "disagree": 0}, "mean_difference": 0.203, "mean_absolute_difference_as_percent_of_the_mean_size": 7.5, "mean_absolute_difference_in_changes_between_members_as_percent_of_their_mean_size": 10.3}, "r²SCAN-D4 against ωB97M-V": {"on_each_member's_sign": {"agree": 3, "disagree": 0}, "on_each_pair's_order": {"agree": 3, "disagree": 0}, "mean_difference": 0.203, "mean_absolute_difference_as_percent_of_the_mean_size": 7.5, "mean_absolute_difference_in_changes_between_members_as_percent_of_their_mean_size": 17.2}, "B2GP-PLYP-D3(BJ) against ωB97M-V": {"on_each_member's_sign": {"agree": 3, "disagree": 0}, "on_each_pair's_order": {"agree": 3, "disagree": 0}, "mean_difference": 0.14, "mean_absolute_difference_as_percent_of_the_mean_size": 5.2, "mean_absolute_difference_in_changes_between_members_as_percent_of_their_mean_size": 0.0}, "CCSD(T) against ωB97M-V": {"on_each_member's_sign": {"agree": 3, "disagree": 0}, "on_each_pair's_order": {"agree": 3, "disagree": 0}, "mean_difference": -0.07, "mean_absolute_difference_as_percent_of_the_mean_size": 2.6, "mean_absolute_difference_in_changes_between_members_as_percent_of_their_mean_size": 13.8}}}]}